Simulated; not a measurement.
{"formula": "CaP4O11", "space_group": "P2_1/c", "property": "surface energy and band edges", "of": {"face": "(1 0 -1)", "termination": "half a plane of O, with half a plane of O at 0.43 Å and PO at 1.04 Å beneath it as cut"}, "method": {"name": "r²SCAN on a slab, with HSE06 for the band edges that are marked so", "program": "dft", "known_error": "In our tests on ten faces, ionisation energies were on average 0.4 eV off in HSE06 and 0.8 in r²SCAN, and up to 1.1 and 1.7 too low (MgO), and seven faces' affinities 0.3 and 0.4 eV off on average, and up to 0.9 and 1.2; the surface energy is untested."}, "notes": ["The cut parts groups that share a corner in the crystal, and leaves the bridging O on only one of them. Such a face may bond again in a way that wasn't found, and lie much lower.", "The band edges are the crystal's own, and leave out the face's states in the gap.", "The cut isn't flat, but goes round some atoms.", "The cut breaks 3.5 Ca–O (2.32 to 2.34 Å) and 1.8 P–O (1.63 Å) bonds per nm², for the two new faces together.", "The slab is bare and stoichiometric. A learned potential (PET-OMat) chose its cut and starting positions, from which r²SCAN relaxed it, with its middle held. A reconstruction may have been missed.", "The remaining notes are on the crystal's structure and ground state.", "The gap in r²SCAN is typically 20 to 30% too narrow, by our tests."], "caution": "Some of these results are doubtful; see the notes after them.", "structure": {"cell": {"a": 8.617, "b": 12.723, "c": 12.157, "beta": 133.01}, "sites": [["Ca", "4e", 0.0057, 0.0282, 0.2358], ["P", "4e", 0.0019, 0.7128, 0.9073], ["P", "4e", 0.3471, 0.1565, 0.604], ["P", "4e", 0.3478, 0.667, 0.2289], ["P", "4e", 0.3581, 0.504, 0.6699], ["O", "4e", 0.0027, 0.6049, 0.864], ["O", "4e", 0.0277, 0.1939, 0.1759], ["O", "4e", 0.1692, 0.2217, 0.575], ["O", "4e", 0.2195, 0.7338, 0.082], ["O", "4e", 0.2244, 0.6093, 0.2505], ["O", "4e", 0.23, 0.5295, 0.7058], ["O", "4e", 0.2706, 0.0127, 0.0166], ["O", "4e", 0.2839, 0.0933, 0.4792], ["O", "4e", 0.4574, 0.0945, 0.7532], ["O", "4e", 0.4979, 0.5987, 0.2276], ["O", "4e", 0.4921, 0.7464, 0.8552]], "relaxed_in": "r²SCAN", "starting_structure": "a calculated one from the Materials Project", "slab": {"atoms": 192, "thickness_A": 25.8, "surface_cell": {"a": 8.9, "b": 12.72, "gamma": 90.0}}}, "values": {"surface_energy_J_per_m2": 0.63, "ionisation_energy_eV": 8.94, "electron_affinity_eV": 2.67, "ionisation_energy_hse06_eV": 9.82, "electron_affinity_hse06_eV": 2.4, "gap_at_face_eV": 3.22, "filled_surface_states_above_valence_top_eV": 1.16, "empty_surface_states_below_conduction_bottom_eV": 1.9, "tensile_surface_stress_averaged_over_directions_N_per_m": 0.2, "outer_atoms_move_out_from_slab_middle_A": {"O": 0.04}}, "ground_state": {"method": "r²SCAN", "program": "dft", "energy_above_hull_meV_per_atom": 0, "magnetic_order": "none"}, "notes_on_the_results": {"notes": ["The face's states suggest that broken P–O bonds are left dangling, and a face that rebonds can have a far lower energy and other band edges.", "The gap is wider than any in our tests, so the band edges may be off by more than in those."]}, "run_times": {"this_property": ["The learned potential PET-OMat, first guess at the structure, which DFT may not use (64 atoms): 23 s on 4 vCPUs (Intel Xeon).", "The learned potential PET-OMat, screening and relaxations of candidate slabs, 4 runs: from 4.5 min (at most 128 atoms, 1 face) to 18 min (at most 128 atoms, 11 faces) on 16 vCPUs (Intel Xeon), summing to 36 min.", "r²SCAN relaxation in a fixed cell, 6 runs (4 k-points, cell with vacuum): from 42 s (64 atoms, 9 steps) to 4.4 min (192 atoms, 15 steps) on 16 vCPUs, summing to 14 min.", "r²SCAN single point, 12 runs: from 9 s (64 atoms, 18 k-points) to 2.4 min (192 atoms, 6 k-points, cell with vacuum) on 16 vCPUs, summing to 7.6 min.", "r²SCAN single point with band energies, 4 runs: from 7 s (64 atoms, 8 k-points, bands at 1 k-point) to 5.8 min (128 atoms, 9 k-points, bands at 20 k-points, cell with vacuum) on 16 vCPUs, summing to 12 min.", "HSE06 single point with band energies (64 atoms, 4 k-points, bands at 1 k-point): 21 s on 32 vCPUs (Intel Xeon).", "HSE06 single point, 3 runs (cell with vacuum): from 56 s (64 atoms, 4 k-points) to 1.8 min (128 atoms, 2 k-points) on 16 vCPUs, summing to 3.8 min.", "Together these used 20 vCPU-hours.", "These runs were for 3 cuts of its faces together."]}}